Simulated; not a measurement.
{"formula": "Ra6NpO8", "space_group": "Fm-3m", "property": "relaxed structure and formation energy", "method": {"name": "r²SCAN", "program": "dft", "known_error": "On compounds of Pa to Cm in our tests, with or without rVV10, it missed over 50 measured formation enthalpies by 0.07 to 0.08 eV per atom and 147 volumes by 2.2% on average."}, "notes": ["DFT took every step of the relaxation. No distortion of lower symmetry was looked for, except any that an order of spins or orbitals brings, so the crystal may be unstable against one.", "The values with spin–orbit coupling rest on a further run, with no atom moved and the spins started along c. All the others leave it out. With Pa to Cm we haven't tested the coupling's effect on the formation energy against measurement, and it can differ much between functionals and between programs.", "The hull is built from a list of measured and predicted phases of these elements, in the same method. Most of those were relaxed by a learned potential and then loosely by DFT, which in a few left the potential's cell as it was.", "In our tests the cohesive energies of Th to Cm missed by up to 1 eV per atom.", "The states at the Fermi level are averaged over about 0.1 eV.", "A label such as O1 counts that element's sites, in the structure's order.", "The formation energy is relative to bcc Ra, α-Np and O₂ molecules.", "Our list of phases has no other structure of this formula, so none was compared.", "Nearly all the compounds of Ra from which the hull is built are copies of like elements' compounds, so a missing competing phase is likelier than usual.", "A partly filled 5f shell has several states in r²SCAN, and a calculation can end in one that is up to 0.1 eV per atom above the lowest, with another gap and another ranking of the magnetic orders.", "The moments on neptunium are the spins alone, without the orbital moment, which opposes the spin and is usually as large or larger. The real moments on neptunium, and their order, may be quite different, or they may vanish.", "Radium and neptunium have no stable isotopes, so this crystal is radioactive.", "r²SCAN can give a metal moments that are too large, or that the real one lacks, and can choose the wrong order."], "caution": "Some of these results are doubtful; see the notes after them.", "structure": {"cell": {"a": 11.241}, "sites": [["Ra", "24d", 0, 0.25, 0.25], ["Np", "4a", 0, 0, 0], ["O", "8c", 0.25, 0.25, 0.25], ["O", "24e", 0.1946, 0, 0]], "relaxed_in": "r²SCAN", "before_relaxation": {"source": "a guess, made by putting other elements into another crystal's structure, with its cell estimated from like compounds, by learned potentials and a fit to DFT's volumes", "space_group": "Fm-3m", "cell": {"a": 11.195}, "sites": [["Ra", "24d", 0, 0.25, 0.25], ["Np", "4a", 0, 0, 0], ["O", "8c", 0.25, 0.25, 0.25], ["O", "24e", 0.2079, 0, 0]]}}, "values": {"formation_energy_eV_per_atom": -2.759, "energy_above_hull_meV_per_atom": 50, "cohesive_energy_eV_per_atom": 5.15, "band_gap_eV": 0.0, "states_at_fermi_level_per_eV_per_atom": 0.09, "unenhanced_sommerfeld_coefficient_mJ_per_K2_per_mol_of_atoms": 0.22, "density_g_per_cm3": 8.05, "volume_Å3_per_atom": 23.67, "magnetic_order": "ferromagnetic", "kind_of_order_is_decided_in_this_method": true, "net_moment_μB_per_formula_unit": 2.86, "formation_energy_with_spin_orbit_eV_per_atom": -2.771, "band_gap_with_spin_orbit_eV": 0.0, "states_at_fermi_level_with_spin_orbit_per_eV_per_atom": 0.11, "dimensions_of_bonding": 3, "is_polar": false, "nearest_neighbours_Å": {"Np–O": 2.19, "Ra–O": 2.81}, "neighbours": {"Ra": "6 O (2 at 2.81 and 4 at 2.88 Å)", "Np": "6 O at 2.19 Å [NpO₆ octahedron]", "O1": "6 Ra at 2.81 Å", "O2": "1 Np at 2.19 Å and 4 Ra at 2.88 Å"}, "shortest_distances_of_other_pairs_Å": {"Ra–Ra": 3.97, "Ra–Np": 3.97}, "lowest_mixture_of_other_formulas": [{"formula": "RaO", "space_group": "Fm-3m", "share_of_atoms": 0.6, "formation_energy_eV_per_atom": -2.527, "structure_is_by_analogy": true}, {"formula": "Ra3Np2O7", "space_group": "I4/mmm", "share_of_atoms": 0.4, "formation_energy_eV_per_atom": -3.233, "structure_is_by_analogy": true}], "energy_above_that_mixture_meV_per_atom": 50}, "notes_on_the_results": {"notes": ["Through its 6 O, Ra shares edges with 8 Ra and 2 Np, and corners with 6 Ra (Ra–O–Ra 155 to 180°). Through its 6 O, Np shares edges with 12 Ra.", "The relaxed crystal is itself among the listed phases, one built by analogy with a form of Ba₆NpO₈.", "A distortion to a lower symmetry shifts atoms by up to 0.01 Å, which is averaged out in the structure that is given.", "Its Fermi level lies about 0.8 eV above a gap of about 0.5 eV, with 2 electrons between them for every 15 atoms. r²SCAN puts the filled 5f levels of neptunium too high and the empty ones too low, which can close a gap, and then makes its magnetic order unreliable. Such salts are usually insulators, so the real crystal may well have a gap."]}, "run_times": {"relaxation_and_ground_state": ["r²SCAN single point, 12 runs (15 atoms): from 22 s (5×5×5 k-mesh, light settings) to 2.6 min (4×4×4 k-mesh, spin-polarised, light settings) on 4 vCPUs (Intel Xeon), summing to 16 min.", "r²SCAN single point, 13 runs (spin-polarised): from 32 s (15 atoms, 128 k-points, light settings) to 2.4 min (30 atoms, 64 k-points, light settings) on 16 vCPUs (Intel Xeon), summing to 15 min.", "r²SCAN relaxation, 7 runs (spin-polarised): from 85 s (15 atoms, 5×5×5 k-mesh, 6 steps) to 13 min (30 atoms, 60 k-points, 8 steps) on 16 vCPUs, summing to 31 min.", "r²SCAN single point with band energies, 2 runs (15 atoms, 320 k-points, spin-polarised): 60 s (bands at 36 k-points) and 83 s (bands at 90 k-points) on 16 vCPUs (Intel Xeon).", "r²SCAN single point with density of states (15 atoms, 4×4×4 k-mesh, 8×8×8 k-mesh for the density of states, spin-polarised): 64 s on 16 vCPUs (Intel Xeon).", "r²SCAN+SOC single point with density of states (15 atoms, 4×4×4 k-mesh, 8×8×8 k-mesh for the density of states): 22 min on 16 vCPUs (Intel Xeon).", "Together these used 20 vCPU-hours."]}}